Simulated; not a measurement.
{"formula": "Ta5Nb4V", "space_group": "P4/mmm", "property": "magnetic moments under pressure", "method": {"name": "r²SCAN, from cells of slightly less and more volume with the shape and atoms relaxed, at 0 K", "program": "dft", "known_error": "In our tests of r²SCAN on three strongly magnetic metals, the net moment's fall with pressure was within 12% of the measured one in two of them, but three times too small in YFe₂, and in 29 crystals whose d ln m/d ln V was 1 or more, another meta-GGA found no magnetic order in half, and typically differed by a factor of two in the rest."}, "notes": ["The values leave out spin–orbit coupling.", "The remaining notes are on the crystal's structure and ground state.", "r²SCAN can give a metal moments that are too large, or that the real one lacks, and can choose the wrong order."], "structure": {"cell": {"a": 3.292, "c": 16.325}, "sites": [["Ta", "1a", 0, 0, 0], ["Ta", "2g", 0, 0, 0.2039], ["Ta", "2g", 0, 0, 0.4058], ["Nb", "2h", 0.5, 0.5, 0.1017], ["Nb", "2h", 0.5, 0.5, 0.3047], ["V", "1d", 0.5, 0.5, 0.5]], "relaxed_in": "r²SCAN", "starting_structure": "a calculated one from the Alexandria database"}, "values": {"log_moment_slope_with_log_volume": 4.87, "hydrostatic_bulk_modulus_GPa": 177}, "ground_state": {"method": "r²SCAN", "program": "dft", "energy_above_hull_meV_per_atom": 32, "magnetic_order": "antiferromagnetic"}, "notes_on_the_results": {"notes": ["With 2% less and more volume (steps of 0.02 in ln V), and the shape and atoms relaxed, in the same magnetic order, the pressure changes by +3.68 and −3.39 GPa, which is a bulk modulus of 177 GPa. Each 1% of volume changes a by 0.32% and c by 0.36%.", "The integral of the spin density's size, which is 0.25 μB per atom, changes by −9.37% when squeezed and by +10.11% when stretched, so d ln m/d ln V is 4.87."]}, "run_times": {"this_property": ["r²SCAN relaxation in a fixed cell, 5 runs (20 atoms, 256 k-points, spin-polarised): from 58 s (3 steps) to 99 s (4 steps) on 16 vCPUs (AMD EPYC), summing to 5.8 min."]}}